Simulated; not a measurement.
{"formula": "Mn2NiPd5", "space_group": "I4/mmm", "property": "optical response and colour of a metal", "method": {"name": "r²SCAN", "program": "dft", "known_error": "In our tests on 21 metals, its reflectance near 633 nm missed the measured one by 4 percentage points in the median, but by 19 to 28 in copper, TiN and AuAl₂, and in an earlier test by 38 in VN."}, "notes": ["The spectrum is that of independent particles, without local fields or spin–orbit coupling. The free electrons' damping isn't calculated, but taken as 0.1 eV. The transitions between bands are smeared by 0.1 eV, and their lifetimes, which would smooth peaks and dips, are left out.", "A reflectance is a flat surface's at normal incidence, and the colour is that of its mirror reflection in daylight. They and ε are means over polarisations. The film is free-standing and has that mean ε, and the sunlight is AM1.5G. The sphere is far smaller than the wavelength, and a value for a range is a mean over photon energy. The dip is the lowest clear local minimum from 390 to 750 nm, and its place is only rough.", "These are the figures of the magnetic order that is given, and can change much with that order. The plasma energy and colour can be far off if the moments are false.", "The lowest plasmon is taken as the first energy at which ε₁ rises through zero with an ε₂ under 2, or under 5 if that zero is sharp.", "The remaining notes are on the crystal's structure and ground state.", "r²SCAN can give a metal moments that are too large, or that the real one lacks, and can choose the wrong order."], "structure": {"cell": {"a": 5.499, "c": 7.561}, "sites": [["Mn", "4c", 0, 0.5, 0], ["Ni", "2a", 0, 0, 0], ["Pd", "2b", 0, 0, 0.5], ["Pd", "8f", 0.25, 0.25, 0.25]], "relaxed_in": "r²SCAN", "starting_structure": "a calculated one from the Alexandria database"}, "values": {"unscreened_plasma_energy_of_free_electrons_eV": 5.85, "polarisation_of_plasmon_and_onset": "none, as they are those of the mean ε", "lowest_plasmon_eV": null, "interband_onset_eV": null, "reflectance_percent": {"450 nm": 62, "550 nm": 57, "633 nm": 53, "650 nm": 53}, "permittivity_at_633_nm": {"ε1": 1.3, "ε2": 21}, "dip_in_reflectance": {"wavelength_nm": 650, "reflectance_percent": 53}, "interband_ε2": {"0.5 eV": 35, "0.75 eV": 31, "1 eV": 24, "1.25 eV": 22, "1.5 eV": 21, "2 eV": 21, "3 eV": 13, "5 eV": 5.4}, "colour_CIELAB": {"L*": 80, "a*": -1, "b*": -4, "C*": 4}, "sunlight_absorbed_by_an_opaque_piece_percent": 37, "daylight_through_a_10_nm_film_percent": 19, "width_of_hyperbolic_range_eV": 0.0, "absorption_of_a_small_sphere_in_water_um2_per_um3": {"400 to 700 nm": 14, "700 to 1350 nm": 5.9}, "mean_interband_ε2_from_800_to_2500_nm": 26}, "ground_state": {"method": "r²SCAN", "program": "dft", "energy_above_hull_meV_per_atom": 43, "magnetic_order": "ferromagnetic"}, "notes_on_the_results": {"notes": ["The free electrons' plasma energy is 5.85 eV (5.8 across c and 5.9 along c). The mean ε₁ first rises through zero at 1.85 eV, but with an ε₂ of 20 that is too damped to count as a plasmon. The mean ε has no plasmon up to 24 eV.", "The mean ε₂ of the transitions between bands is already over 1 at 0.3 eV, the lowest energy that is looked at, so no onset is given.", "At 633 nm, depending on the polarisation, it reflects 54% across c and 52% along c, a contrast of 2 points.", "The absorption of a small sphere of it in water has no strong, clear peak between 0.5 and 5 eV, but rises to 98 μm² per μm³ by 5 eV. The sphere's plasmon needs ε₁ near −3.5 and a small ε₂.", "From 2.07 eV to 2.42 eV, ε₁ is negative for one polarisation and positive for another. But to count as hyperbolic it has to be larger in size than ε₂ in both, and no such range is 0.05 eV wide. Within that stretch it comes nearest at 2.16 eV, where ε is −1.7 + 24i across c and 1.3 + 21i along c."]}, "run_times": {"this_property": ["r²SCAN single point with independent-particle optics (8 atoms, 9×9×9 k-mesh, 152 bands, k·p interpolation between the k-points, spin-polarised): 4.2 min on 4 vCPUs (AMD EPYC)."]}}